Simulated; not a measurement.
{"formula": "CuGeO3", "space_group": "P2_1/c", "property": "lattice thermal conductivity", "of": {"temperature_K": 300}, "method": {"name": "the phonons' Boltzmann equation with three-phonon, four-phonon and isotope scattering but none by spins, and wave-like tunnelling between branches, on forces from r²SCAN", "program": "The DFT code, phono3py 4.13 and FourPhonon 1.3, with our own scripts for the force constants", "known_error": "In our test of r²SCAN near 300 K on 44 crystals that are bonded in three dimensions, it lay typically 13% above single crystals' measured values and 50% above polycrystals', and one in ten was off by a factor of 2. None of those was a metal or a magnet, or held hydrogen."}, "notes": ["The crystal is taken as perfectly ordered, and any mixing of its elements on one kind of site, as in a solid solution, would usually lower the conductivity, and greatly if their masses differ widely.", "The conductivity is a mean over directions, for the perfect lattice as it is at 0 K, whether or not that survives to this temperature.", "The force constants were fitted to the forces in 36 randomly displaced supercells, with Born charges found by perturbation theory with PBEsol+U, on the crystal as relaxed in that, with a U of 7 eV on Cu.", "The forces are those of the antiferromagnetic state that was calculated, at 0 K. Heat that the spins carry is left out, and so is their scattering of phonons. That scattering would lower the lattice's part, above all where the spins are disordered. In our test at 300 K, MnF₂, MnO and MnTe, and NiO and Fe₂O₃ with a U, came out at 0.7 to 1.4 times their measured conductivities, but Cr₂O₃ at 3.4 times.", "The strongest bonds set the cubic forces' share, which says little of a loosely held atom.", "The carriers' medians are weighted by the heat that each mode carries, and that of the free path needn't be the product of the other two. These medians follow whichever modes still carry the heat, so more scattering can raise them.", "Branches are counted from the lowest at each wavevector.", "The phonons' mesh has 315 wavevectors, and a listed mode's share of the heat is that of all its equivalent wavevectors together. The modes nearest Γ also stand for the longer waves that the mesh misses, so their shares, and those of the lowest frequencies, depend on the mesh.", "Tunnelling between branches is in the conductivity, and is left out of the shares of the heat and of the medians.", "The grains' walls are taken to scatter every phonon. The values by axis within one grain have the bulk crystal's tunnelling.", "An element's sites are numbered in the order in which the structure lists them.", "The heat capacity and the diffusivity too are the vibrations' alone.", "Wavevectors q are in the reciprocal axes of the conventional cell.", "The remaining notes are on the crystal's structure and ground state.", "A real form can lie above another if it is made at high pressure or temperature. DFT can also misrank two forms, as r²SCAN puts rutile above anatase, and hcp Co above bcc.", "r²SCAN can choose the wrong magnetic order, or give one to a crystal that really has none."], "caution": "The crystal's structure or ground state is in some doubt; see the notes after the results.", "values": {"conductivity_W_per_m_K": 12, "conductivity_by_axis_W_per_m_K": {"a": 11, "b": 11, "c": 14}, "principal_conductivities_W_per_m_K": [10, 11, 15], "isotopically_pure_conductivity_W_per_m_K": 12, "conductivity_in_100_nm_grains_W_per_m_K": 7.6, "conductivity_by_axis_within_one_100_nm_grain_W_per_m_K": {"a": 6.7, "b": 7.3, "c": 8.7}, "frequency_below_which_heat_is_carried_in_100_nm_grains_cm-1": {"50%": 100, "90%": 257}, "percent_of_heat_by_the_lowest_three_branches_in_100_nm_grains": 55, "lattice_thermal_diffusivity_mm2_per_s": 4.1, "isochoric_heat_capacity_MJ_per_m3_K": 2.98, "heat_carriers": {"median_free_path_nm": 49, "median_speed_km_per_s": 3.1, "median_lifetime_ps": 14, "percent_of_heat_capacity_that_carries_half_the_heat": 1.0}, "frequency_below_which_heat_is_carried_cm-1": {"50%": 80, "90%": 212}, "percent_of_heat_by_frequency_cm-1": {"0 to 50": 21, "50 to 100": 45, "100 to 150": 14, "150 to 200": 8, "200 to 250": 5, "250 to 300": 2, "over 300": 4}, "percent_of_heat_by_branch": {"1": 22, "2": 27, "3": 21, "4": 3, "5": 2, "6": 2, "7 to 60": 23}, "modes_that_carry_the_most_heat": [{"branch": 3, "at": "q = (0, 0, 1/7)", "equivalent_wavevectors": 2, "frequency_cm-1": 56, "speed_km_per_s": 7.4, "lifetime_ps": 54, "percent_of_heat": 5.1}, {"branch": 2, "at": "q = (1/9, 1/5, 0)", "equivalent_wavevectors": 4, "frequency_cm-1": 47, "speed_km_per_s": 3.9, "lifetime_ps": 43, "percent_of_heat": 2.4}, {"branch": 3, "at": "q = (0, 1/5, 1/7)", "equivalent_wavevectors": 4, "frequency_cm-1": 82, "speed_km_per_s": 6.0, "lifetime_ps": 18, "percent_of_heat": 2.4}, {"branch": 3, "at": "q = (1/9, 0, 0)", "equivalent_wavevectors": 2, "frequency_cm-1": 52, "speed_km_per_s": 6.9, "lifetime_ps": 28, "percent_of_heat": 2.4}, {"branch": 2, "at": "q = (1/9, 0, 0)", "equivalent_wavevectors": 2, "frequency_cm-1": 29, "speed_km_per_s": 3.8, "lifetime_ps": 93, "percent_of_heat": 2.4}, {"branch": 2, "at": "q = (0, 0, 1/7)", "equivalent_wavevectors": 2, "frequency_cm-1": 29, "speed_km_per_s": 3.8, "lifetime_ps": 88, "percent_of_heat": 2.2}, {"branch": 1, "at": "q = (0, 1/5, 0)", "equivalent_wavevectors": 2, "frequency_cm-1": 30, "speed_km_per_s": 3.0, "lifetime_ps": 89, "percent_of_heat": 2.1}, {"branch": 3, "at": "q = (0, 1/5, 0)", "equivalent_wavevectors": 2, "frequency_cm-1": 66, "speed_km_per_s": 6.2, "lifetime_ps": 19, "percent_of_heat": 1.8}], "heat_capacity_weighted_anharmonic_linewidth_percent_of_frequency": 1.1, "cubic_forces_at_classical_thermal_displacements_percent_of_harmonic": 14, "four_phonon_percent_of_heat_carrying_phonons_scattering": 4, "tunnelling_percent_of_conductivity": 4}, "structure": {"cell": {"a": 4.854, "b": 6.745, "c": 6.254, "beta": 93.64}, "sites": [["Cu", "2a", 0, 0, 0], ["Cu", "2c", 0, 0, 0.5], ["Ge", "4e", 0.4966, 0.2026, 0.2534], ["O", "4e", 0.1517, 0.1133, 0.2541], ["O", "4e", 0.3286, 0.697, 0.5004], ["O", "4e", 0.3421, 0.0449, 0.6837]], "relaxed_in": "r²SCAN", "starting_structure": "a calculated one from the Materials Project"}, "ground_state": {"method": "r²SCAN", "program": "dft", "energy_above_hull_meV_per_atom": 80, "magnetic_order": "antiferromagnetic", "kind_of_order_is_decided_in_this_method": false}, "notes_on_the_results": {"notes": ["The direction of the lowest principal value lies 23° from a.", "The conductivity would be 5% higher without four-phonon scattering, and unchanged in the relaxation-time approximation.", "Our own correction for the longest sound waves, which phono3py's mesh samples poorly, gives 14% of the conductivity.", "Tunnelling isn't calculated again for the mean values without four-phonon scattering, with one isotope of each element and in grains, but is held at 0.48 W/(m K).", "By the fitted force constants, the lowest optical mode at Γ is 99 cm⁻¹, with 91% of its kinetic energy on Cu (64% on Cu1 and 26% on Cu2); and the lowest mode of the waves that double the cell, at q = (0, 1/2, 0), is 73 cm⁻¹, moving the atoms mostly along c, with 51% of its kinetic energy on Cu (28% on Cu1 and 23% on Cu2), 28% on Ge and 21% on O.", "A separate calculation of its harmonic spectrum, by frozen waves, found no imaginary mode at its own wavevectors.", "The remaining notes are on the crystal's structure and ground state.", "Another structure of this formula, a measured one (COD 1539510) in space group Pmma, lies 44 meV per atom below the crystal.", "The magnetic order is undecided, since the lowest states are too close to rank with confidence.", "Without a U, the gap in r²SCAN of a compound with moments on an open d shell can be several times too narrow."]}, "run_times": {"this_property": ["Drawing of randomly displaced supercells: 3 s on 4 vCPUs (AMD EPYC).", "r²SCAN single point, 40 runs (spin-polarised): from 48 s (160 atoms, 4 k-points) to 6.5 min (200 atoms, 12 k-points) on 16 vCPUs (AMD EPYC), summing to 95 min.", "PBEsol+U single point, 2 runs (40 atoms, 24 k-points, spin-polarised): 25 to 32 s each on 4 vCPUs (AMD EPYC).", "PBEsol+U single point (40 atoms, 96 k-points, spin-polarised): 24 s on 16 vCPUs (AMD EPYC).", "PBEsol+U search for the lowest filling of the orbitals (40 atoms, 8 k-points, spin-polarised, light settings): 55 s on 4 vCPUs (AMD EPYC).", "PBEsol+U relaxation (40 atoms, 24 k-points, spin-polarised, 6 steps): 29 s on 16 vCPUs (AMD EPYC).", "PBEsol+U single point with band energies, 3 runs (40 atoms, 96 k-points, spin-polarised): from 17 s (bands at 11 k-points) to 52 s (bands at 82 k-points) on 16 vCPUs (AMD EPYC), summing to 1.7 min.", "PBEsol+U DFPT permittivity and Born charges with their ground state (40 atoms, 36 k-points, 144-point k-mesh for the field's response in a reduced basis, spin-polarised): 9.5 min on 32 vCPUs (AMD EPYC).", "phono3py and FourPhonon, phonon Boltzmann transport with three-phonon scattering and randomly sampled four-phonon processes, after a fit of force constants to given forces (20 atoms, 315 three-phonon q-points): 7.9 min on 16 vCPUs (Intel Xeon).", "Together these used 33 vCPU-hours."]}}